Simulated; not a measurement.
{"formula": "Ba2Fe2Ti4O13", "space_group": "C2/m", "property": "altermagnetism and spin splitting", "method": {"name": "r²SCAN+U (U = 2.5 eV on Fe and 1.4 eV on Ti)", "program": "dft", "known_error": "Its classing of a given order agreed with a second analysis for all 137 antiferromagnets in our tests, so it is as sure as the calculated order and structure."}, "notes": ["These values belong to the calculated collinear order, which may well not be the real one, and another order would have others.", "The remaining notes are on the crystal's structure and ground state.", "In our tests on oxides, the gap in r²SCAN with a U missed measured ones by 0.5 eV on average, and was about as often too wide as too narrow.", "r²SCAN+U can choose the wrong magnetic order, or give one to a crystal that really has none."], "values": {"is_altermagnet": false, "largest_spin_moment_within_a_sphere_μB": 3.89}, "structure": {"cell": {"a": 15.257, "b": 3.893, "c": 9.161, "beta": 98.69}, "sites": [["Ba", "4i", 0.4499, 0, 0.2314], ["Fe", "4i", 0.2408, 0, 0.7673], ["Ti", "4i", 0.1212, 0, 0.0898], ["Ti", "4i", 0.168, 0, 0.4378], ["O", "2a", 0, 0, 0], ["O", "4i", 0.0708, 0, 0.299], ["O", "4i", 0.1286, 0, 0.6148], ["O", "4i", 0.1642, 0, 0.9151], ["O", "4i", 0.2354, 0, 0.2404], ["O", "4i", 0.2992, 0, 0.569], ["O", "4i", 0.3683, 0, 0.8874]], "relaxed_in": "r²SCAN+U (U = 2.5 eV on Fe and 1.4 eV on Ti)", "starting_structure": "a calculated one from the Alexandria database"}, "ground_state": {"method": "r²SCAN+U", "program": "dft", "energy_above_hull_meV_per_atom": 7, "magnetic_order": "antiferromagnetic"}, "notes_on_the_results": {"notes": ["In the calculated order, spins are opposed in all of the Fe–Fe pairs at 3.89 Å and in half at 4.66 Å. The real crystal's pattern can be another.", "It isn't an altermagnet, since a translation takes one spin's atoms to the other's, which makes the two spins' bands the same at every k-point. None of the orders that were searched is one."]}}